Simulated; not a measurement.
{"formula": "CsPrS2", "space_group": "R-3m", "property": "point defect", "of": {"defect": "Cl on S's site"}, "method": {"name": "HSE06 supercell at one k-point, with the atoms held where r²SCAN+rVV10 left them after a search in PBEsol, and corrected for its size", "program": "VASP 6.6.1, with our DFT code for the band gap and the permittivities, and pydefect 0.10.1 for the correction"}, "notes": ["Charges from +1 to −1 were calculated, in a supercell of 48 atoms whose images lie 12.0 Å apart. There, at one mean-value k-point, away from Γ, VASP relaxed ten defect structures with PBEsol, and then, with r²SCAN+rVV10, the best at each charge that the defect held. A relaxation stops, often at its first step in the second functional, once it is predicted to gain under 4 meV more in the first or 8 meV in the second, and that gain is counted. One that runs out of steps may have up to 50 meV left. The size correction (after Kumagai and Oba) uses a static permittivity of 8.7 to 14.5 by axis.", "Only the nearest neighbours are listed, so longer bonds may be left out.", "The remaining notes are on the crystal's structure and ground state.", "Pr is calculated as trivalent, with its 4f electrons held in the core, so their moment and levels are left out. Its PAW file is pslibrary's, regenerated with an added f projector that was set by agreement with VASP.", "The gap in r²SCAN+rVV10 is usually too narrow, but the 4f levels that are left out, above all Pr's and Tb's, can really lie inside a wide gap, and make the real one narrower still."], "caution": "Some of these results are doubtful; see the notes after them.", "values": {"host_band_gap_eV": 3.01, "stable_charges": [1, 0], "further_charges_may_be_stable": true, "transition_levels": [{"charges": "+1/0", "above_valence_band_eV": 2.96, "below_conduction_band_eV": 0.04, "kind": "shallow donor"}]}, "structure": {"cell": {"a": 4.242, "c": 24.194}, "sites": [["Cs", "3a", 0, 0, 0], ["Pr", "3b", 0, 0, 0.5], ["S", "6c", 0, 0, 0.23]], "relaxed_in": "r²SCAN+rVV10", "starting_structure": "a calculated one from the Materials Project"}, "ground_state": {"method": "r²SCAN+rVV10", "program": "our DFT code", "energy_above_hull_meV_per_atom": 0, "magnetic_order_without_4f_moments": "none"}, "notes_on_the_results": {"notes": ["VASP then ran HSE06 on two of the defect's structures and on the perfect cell, with the atoms held. Those are the states that were stable in r²SCAN or might become so, and the hybrid hasn't tested any other charge. The valence-band top is the perfect cell's highest level, moved by r²SCAN's step from its k-point to the true top, and the gap of 3.0 eV is HSE06's by our DFT code. The 4f electrons of Pr are held in the core, so any band edge, level or trapping that they would bring is left out.", "As the Fermi level rises through the gap, the defect's charge goes from +1 to 0. (+1/0) is shallow: no deeper state of its electron was found, and a hydrogen-like model with a calculated band mass of 0.5 free-electron masses binds it by roughly 0.045 eV. No negative state was found to be stable in the gap.", "Counting from the valence-band top, the study from r²SCAN+rVV10's energies, in the same gap, has (+1/0) shallow, about 0.045 eV from the conduction-band bottom by a hydrogen-like model.", "At a charge of +1, it has 3 Pr at 3.04 Å and 3 Cs at 3.52 Å, where S had 3 Pr at 2.89 Å and 3 Cs at 3.50 Å.", "In HSE06 some of the charge is in a band at a charge of 0, so that state is left out.", "At a charge of −1 the extra electrons spread widely from each of the search's usual starting structures that settled in PBEsol, whose conduction band lies too low. So four distorted starting structures were relaxed again at a k-point where that band lies 0.29 eV higher. None gave a settled structure with those electrons localised in the gap. A DX centre isn't ruled out.", "These further numbers aren't settled. A state at a charge of 0 isn't counted, since some of the charge is in a band. If it is counted, then by HSE06's own states, at +1 and 0, (+1/0) lies 0.02 eV below the conduction-band bottom. The energy of so spread an electron depends on the cell. At its one k-point, the perfect crystal's lowest empty level lies 0.22 eV above the conduction-band bottom, and the electron gains up to 0.09 eV by exchange with itself.", "A shallow level's depth isn't the hybrid's own, since the model takes its mass and permittivity from the study in r²SCAN. HSE06 often makes so wide a gap too narrow, by a few tenths of an eV or, in the widest, by over 2 eV, so levels may lie further from one edge or both than is given, and one just inside the true gap may be missed.", "Another form of this crystal is 3 meV per atom lower, so this one may be unstable to a distortion that this supercell can't hold."], "on_the_method": {"known_error": "Twenty donors' levels were 0.13 eV from measured ones on average, but the eight deeper than 0.1 eV were 0.3 off and the worst 1.2."}}, "run_times": {"this_property": ["Our DFT code, r²SCAN single point, 2 runs (4 atoms): 6 s (81 k-points) and 9 s (392 k-points) on 4 vCPUs (Intel Xeon).", "Our DFT code, r²SCAN single point with band energies, 3 runs (4 atoms): from 6 s (81 k-points, bands at 50 k-points) to 6 s (196 k-points, bands at 4 k-points) on 4 vCPUs (Intel Xeon), summing to 18 s.", "Our DFT code, HSE06 single point with band energies (4 atoms, 81 k-points, bands at 1 k-point): 16 s on 16 vCPUs (Intel Xeon).", "Our DFT code, r²SCAN DFPT Γ-point phonons, permittivity and Born charges with their ground state (4 atoms, 196 k-points, 256-point k-mesh for the field's response in a reduced basis, 672-point k-mesh for the sum of the electric susceptibility): 1.8 min on 16 vCPUs (Intel Xeon).", "pydefect, finite-size charge corrections, 10 runs: 2 to 3 s each on 4 vCPUs, summing to 21 s.", "Its runs, timed or not, include those on the perfect crystal, and the semilocal search for the defect's structures."]}}